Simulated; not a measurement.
{"series": "on amorphous SiO₂ with 4.1 OH per nm²: SiH₃(NSi₂H₆) binds at O–H and loses L as HL", "what_changes": "which ligand L reacts", "about": "These values are gathered from the members' own records, and the series may have further members that aren't given here. A pair of members is compared in the methods that have both. The methods disagree on it if two put it in opposite orders, each by more than any stated margin, and it's otherwise too close to tell if one is within that margin. Signs are counted likewise. A percentage is null where the mean size is within the margin. Agreement between methods doesn't show that they're right.", "quantities": [{"quantity": "the barrier from the lowest earlier minimum on the surface to the saddle, in eV", "methods_and_checks": ["Plane-wave PAW DFT on slabs in the DFT code, with no zero-point terms. A learned potential proposed the structures, r²SCAN+rVV10 converged them, and any other method is a single point on those. This sort of step missed our check against measurements. Against 4 measured apparent activation energies, of silanes with silica's OH and of water with Al–CH₃, with zero-point terms added, r²SCAN+rVV10 was off by 0.27 eV on average (31% of their mean size), and too low in 2. On the same structures the error was 0.26 eV (30%) in HSE06-D3(BJ), 0.28 eV (33%) in rev-vdW-DF2, 0.48 eV (56%) in RPBE. Of 5 differences over 0.3 eV between those cases, r²SCAN+rVV10 had the right sign in 3, and was off by 0.45 eV (55%) on average. One reference was measured in supercritical CO₂, and one is our slope through two measured rates. No barrier of a metal precursor, or on a nitride, was checked. As a rough test of energies, one molecule's ligand exchanges in r²SCAN+rVV10 released this share of a whole cycle's measured heat, which includes the film's condensation: 72% for Al₂O₃. RPBE has no dispersion term, so can put a state that dispersion binds, as it does a large adsorbed molecule, far too high. The methods' agreement is therefore also counted without it. A value “on a cluster” is a hybrid's on the slab, corrected to the named method on a cluster that is cut from it, and so isn't independent of that hybrid's."], "members": [{"member": "H", "note": "It lies at whichever site of one amorphous patch its own search chose, so a difference from another member can be that of their sites.", "r²SCAN+rVV10": 1.39, "CCSD(T) on a cluster": 1.78, "HSE06-D3(BJ)": 1.61, "rev-vdW-DF2": 1.45, "RPBE": 1.03, "ωB97M-V": 1.74}, {"member": "NSi₂H₆", "note": "It lies at whichever site of one amorphous patch its own search chose, so a difference from another member can be that of their sites.", "r²SCAN+rVV10": 0.59, "CCSD(T) on a cluster": 0.74, "HSE06-D3(BJ)": 0.72, "rev-vdW-DF2": 0.5, "RPBE": 0.52, "ωB97M-V": 0.66}], "agreement": {"margin": 0.03, "all methods but CCSD(T) on a cluster and RPBE": {"on_each_member's_sign": {"agree": 2, "disagree": 0}, "on_each_pair's_order": {"agree": 1, "disagree": 0}}, "all methods": {"on_each_member's_sign": {"agree": 2, "disagree": 0}, "on_each_pair's_order": {"agree": 1, "disagree": 0}}, "HSE06-D3(BJ) against r²SCAN+rVV10": {"on_each_member's_sign": {"agree": 2, "disagree": 0}, "on_each_pair's_order": {"agree": 1, "disagree": 0}, "mean_difference": 0.175, "mean_absolute_difference_as_percent_of_the_mean_size": 17.7, "mean_absolute_difference_in_changes_between_members_as_percent_of_their_mean_size": 11.3}, "rev-vdW-DF2 against r²SCAN+rVV10": {"on_each_member's_sign": {"agree": 2, "disagree": 0}, "on_each_pair's_order": {"agree": 1, "disagree": 0}, "mean_difference": -0.015, "mean_absolute_difference_as_percent_of_the_mean_size": 7.6, "mean_absolute_difference_in_changes_between_members_as_percent_of_their_mean_size": 18.8}, "ωB97M-V against r²SCAN+rVV10": {"on_each_member's_sign": {"agree": 2, "disagree": 0}, "on_each_pair's_order": {"agree": 1, "disagree": 0}, "mean_difference": 0.21, "mean_absolute_difference_as_percent_of_the_mean_size": 21.2, "mean_absolute_difference_in_changes_between_members_as_percent_of_their_mean_size": 35.0}, "CCSD(T) on a cluster against r²SCAN+rVV10": {"on_each_member's_sign": {"agree": 2, "disagree": 0}, "on_each_pair's_order": {"agree": 1, "disagree": 0}, "mean_difference": 0.27, "mean_absolute_difference_as_percent_of_the_mean_size": 27.3, "mean_absolute_difference_in_changes_between_members_as_percent_of_their_mean_size": 30.0}, "RPBE against r²SCAN+rVV10": {"on_each_member's_sign": {"agree": 2, "disagree": 0}, "on_each_pair's_order": {"agree": 1, "disagree": 0}, "mean_difference": -0.215, "mean_absolute_difference_as_percent_of_the_mean_size": 21.7, "mean_absolute_difference_in_changes_between_members_as_percent_of_their_mean_size": 36.2}}}, {"quantity": "the largest rise on the whole way from the reactants to the products, any desorption included, in eV", "methods_and_checks": ["Plane-wave PAW DFT on slabs in the DFT code, with no zero-point terms. A learned potential proposed the structures, r²SCAN+rVV10 converged them, and any other method is a single point on those. This sort of step missed our check against measurements. Against 4 measured apparent activation energies, of silanes with silica's OH and of water with Al–CH₃, with zero-point terms added, r²SCAN+rVV10 was off by 0.27 eV on average (31% of their mean size), and too low in 2. On the same structures the error was 0.26 eV (30%) in HSE06-D3(BJ), 0.28 eV (33%) in rev-vdW-DF2, 0.48 eV (56%) in RPBE. Of 5 differences over 0.3 eV between those cases, r²SCAN+rVV10 had the right sign in 3, and was off by 0.45 eV (55%) on average. One reference was measured in supercritical CO₂, and one is our slope through two measured rates. No barrier of a metal precursor, or on a nitride, was checked. As a rough test of energies, one molecule's ligand exchanges in r²SCAN+rVV10 released this share of a whole cycle's measured heat, which includes the film's condensation: 72% for Al₂O₃. RPBE has no dispersion term, so can put a state that dispersion binds, as it does a large adsorbed molecule, far too high. The methods' agreement is therefore also counted without it. A value “on a cluster” is a hybrid's on the slab, corrected to the named method on a cluster that is cut from it, and so isn't independent of that hybrid's."], "members": [{"member": "H", "note": "It lies at whichever site of one amorphous patch its own search chose, so a difference from another member can be that of their sites.", "r²SCAN+rVV10": 1.39, "CCSD(T) on a cluster": 1.78, "HSE06-D3(BJ)": 1.61, "rev-vdW-DF2": 1.45, "RPBE": 1.6, "ωB97M-V": 1.74}, {"member": "NSi₂H₆", "note": "It lies at whichever site of one amorphous patch its own search chose, so a difference from another member can be that of their sites.", "r²SCAN+rVV10": 0.59, "CCSD(T) on a cluster": 0.74, "HSE06-D3(BJ)": 0.72, "rev-vdW-DF2": 0.5, "RPBE": 0.86, "ωB97M-V": 0.66}], "agreement": {"margin": 0.03, "all methods but CCSD(T) on a cluster and RPBE": {"on_each_member's_sign": {"agree": 2, "disagree": 0}, "on_each_pair's_order": {"agree": 1, "disagree": 0}}, "all methods": {"on_each_member's_sign": {"agree": 2, "disagree": 0}, "on_each_pair's_order": {"agree": 1, "disagree": 0}}, "HSE06-D3(BJ) against r²SCAN+rVV10": {"on_each_member's_sign": {"agree": 2, "disagree": 0}, "on_each_pair's_order": {"agree": 1, "disagree": 0}, "mean_difference": 0.175, "mean_absolute_difference_as_percent_of_the_mean_size": 17.7, "mean_absolute_difference_in_changes_between_members_as_percent_of_their_mean_size": 11.3}, "rev-vdW-DF2 against r²SCAN+rVV10": {"on_each_member's_sign": {"agree": 2, "disagree": 0}, "on_each_pair's_order": {"agree": 1, "disagree": 0}, "mean_difference": -0.015, "mean_absolute_difference_as_percent_of_the_mean_size": 7.6, "mean_absolute_difference_in_changes_between_members_as_percent_of_their_mean_size": 18.8}, "ωB97M-V against r²SCAN+rVV10": {"on_each_member's_sign": {"agree": 2, "disagree": 0}, "on_each_pair's_order": {"agree": 1, "disagree": 0}, "mean_difference": 0.21, "mean_absolute_difference_as_percent_of_the_mean_size": 21.2, "mean_absolute_difference_in_changes_between_members_as_percent_of_their_mean_size": 35.0}, "CCSD(T) on a cluster against r²SCAN+rVV10": {"on_each_member's_sign": {"agree": 2, "disagree": 0}, "on_each_pair's_order": {"agree": 1, "disagree": 0}, "mean_difference": 0.27, "mean_absolute_difference_as_percent_of_the_mean_size": 27.3, "mean_absolute_difference_in_changes_between_members_as_percent_of_their_mean_size": 30.0}, "RPBE against r²SCAN+rVV10": {"on_each_member's_sign": {"agree": 2, "disagree": 0}, "on_each_pair's_order": {"agree": 1, "disagree": 0}, "mean_difference": 0.24, "mean_absolute_difference_as_percent_of_the_mean_size": 24.2, "mean_absolute_difference_in_changes_between_members_as_percent_of_their_mean_size": 7.5}}}, {"quantity": "the saddle's energy from the gas, in eV", "methods_and_checks": ["Plane-wave PAW DFT on slabs in the DFT code, with no zero-point terms. A learned potential proposed the structures, r²SCAN+rVV10 converged them, and any other method is a single point on those. This sort of step missed our check against measurements. Against 4 measured apparent activation energies, of silanes with silica's OH and of water with Al–CH₃, with zero-point terms added, r²SCAN+rVV10 was off by 0.27 eV on average (31% of their mean size), and too low in 2. On the same structures the error was 0.26 eV (30%) in HSE06-D3(BJ), 0.28 eV (33%) in rev-vdW-DF2, 0.48 eV (56%) in RPBE. Of 5 differences over 0.3 eV between those cases, r²SCAN+rVV10 had the right sign in 3, and was off by 0.45 eV (55%) on average. One reference was measured in supercritical CO₂, and one is our slope through two measured rates. No barrier of a metal precursor, or on a nitride, was checked. As a rough test of energies, one molecule's ligand exchanges in r²SCAN+rVV10 released this share of a whole cycle's measured heat, which includes the film's condensation: 72% for Al₂O₃. RPBE has no dispersion term, so can put a state that dispersion binds, as it does a large adsorbed molecule, far too high. The methods' agreement is therefore also counted without it. A value “on a cluster” is a hybrid's on the slab, corrected to the named method on a cluster that is cut from it, and so isn't independent of that hybrid's."], "members": [{"member": "H", "note": "It lies at whichever site of one amorphous patch its own search chose, so a difference from another member can be that of their sites.", "r²SCAN+rVV10": 0.7, "CCSD(T) on a cluster": 1.01, "HSE06-D3(BJ)": 0.69, "rev-vdW-DF2": 0.78, "RPBE": 1.6, "ωB97M-V": 0.96}, {"member": "NSi₂H₆", "note": "It lies at whichever site of one amorphous patch its own search chose, so a difference from another member can be that of their sites.", "r²SCAN+rVV10": -0.07, "CCSD(T) on a cluster": 0.03, "HSE06-D3(BJ)": -0.16, "rev-vdW-DF2": -0.15, "RPBE": 0.86, "ωB97M-V": -0.07}], "agreement": {"margin": 0.03, "all methods but CCSD(T) on a cluster and RPBE": {"on_each_member's_sign": {"agree": 2, "disagree": 0}, "on_each_pair's_order": {"agree": 1, "disagree": 0}}, "all methods": {"on_each_member's_sign": {"agree": 1, "disagree": 1}, "on_each_pair's_order": {"agree": 1, "disagree": 0}}, "HSE06-D3(BJ) against r²SCAN+rVV10": {"on_each_member's_sign": {"agree": 2, "disagree": 0}, "on_each_pair's_order": {"agree": 1, "disagree": 0}, "mean_difference": -0.05, "mean_absolute_difference_as_percent_of_the_mean_size": 13.0, "mean_absolute_difference_in_changes_between_members_as_percent_of_their_mean_size": 10.4}, "rev-vdW-DF2 against r²SCAN+rVV10": {"on_each_member's_sign": {"agree": 2, "disagree": 0}, "on_each_pair's_order": {"agree": 1, "disagree": 0}, "mean_difference": 0.0, "mean_absolute_difference_as_percent_of_the_mean_size": 20.8, "mean_absolute_difference_in_changes_between_members_as_percent_of_their_mean_size": 20.8}, "ωB97M-V against r²SCAN+rVV10": {"on_each_member's_sign": {"agree": 2, "disagree": 0}, "on_each_pair's_order": {"agree": 1, "disagree": 0}, "mean_difference": 0.13, "mean_absolute_difference_as_percent_of_the_mean_size": 33.8, "mean_absolute_difference_in_changes_between_members_as_percent_of_their_mean_size": 33.8}, "CCSD(T) on a cluster against r²SCAN+rVV10": {"on_each_member's_sign": {"agree": 1, "disagree": 0, "too_close_to_tell": 1}, "on_each_pair's_order": {"agree": 1, "disagree": 0}, "mean_difference": 0.205, "mean_absolute_difference_as_percent_of_the_mean_size": 53.2, "mean_absolute_difference_in_changes_between_members_as_percent_of_their_mean_size": 27.3}, "RPBE against r²SCAN+rVV10": {"on_each_member's_sign": {"agree": 1, "disagree": 1}, "on_each_pair's_order": {"agree": 1, "disagree": 0}, "mean_difference": 0.915, "mean_absolute_difference_as_percent_of_the_mean_size": 237.7, "mean_absolute_difference_in_changes_between_members_as_percent_of_their_mean_size": 3.9}}}, {"quantity": "the adsorption energy, in eV", "methods_and_checks": ["Plane-wave PAW DFT on slabs in the DFT code, with no zero-point terms. A learned potential proposed the structures, r²SCAN+rVV10 converged them, and any other method is a single point on those. This sort of step missed our check against measurements. Against 4 measured apparent activation energies, of silanes with silica's OH and of water with Al–CH₃, with zero-point terms added, r²SCAN+rVV10 was off by 0.27 eV on average (31% of their mean size), and too low in 2. On the same structures the error was 0.26 eV (30%) in HSE06-D3(BJ), 0.28 eV (33%) in rev-vdW-DF2, 0.48 eV (56%) in RPBE. Of 5 differences over 0.3 eV between those cases, r²SCAN+rVV10 had the right sign in 3, and was off by 0.45 eV (55%) on average. One reference was measured in supercritical CO₂, and one is our slope through two measured rates. No barrier of a metal precursor, or on a nitride, was checked. As a rough test of energies, one molecule's ligand exchanges in r²SCAN+rVV10 released this share of a whole cycle's measured heat, which includes the film's condensation: 72% for Al₂O₃. RPBE has no dispersion term, so can put a state that dispersion binds, as it does a large adsorbed molecule, far too high. The methods' agreement is therefore also counted without it. A value “on a cluster” is a hybrid's on the slab, corrected to the named method on a cluster that is cut from it, and so isn't independent of that hybrid's."], "members": [{"member": "H", "note": "It lies at whichever site of one amorphous patch its own search chose, so a difference from another member can be that of their sites.", "r²SCAN+rVV10": -0.69, "CCSD(T) on a cluster": -0.77, "HSE06-D3(BJ)": -0.92, "rev-vdW-DF2": -0.66, "RPBE": 0.57, "ωB97M-V": -0.78}, {"member": "NSi₂H₆", "note": "It lies at whichever site of one amorphous patch its own search chose, so a difference from another member can be that of their sites.", "r²SCAN+rVV10": -0.66, "CCSD(T) on a cluster": -0.71, "HSE06-D3(BJ)": -0.88, "rev-vdW-DF2": -0.65, "RPBE": 0.34, "ωB97M-V": -0.73}], "agreement": {"margin": 0.03, "all methods but CCSD(T) on a cluster and RPBE": {"on_each_member's_sign": {"agree": 2, "disagree": 0}, "on_each_pair's_order": {"agree": 0, "disagree": 0, "too_close_to_tell": 1}}, "all methods": {"on_each_member's_sign": {"agree": 0, "disagree": 2}, "on_each_pair's_order": {"agree": 0, "disagree": 1}}, "HSE06-D3(BJ) against r²SCAN+rVV10": {"on_each_member's_sign": {"agree": 2, "disagree": 0}, "on_each_pair's_order": {"agree": 0, "disagree": 0, "too_close_to_tell": 1}, "mean_difference": -0.225, "mean_absolute_difference_as_percent_of_the_mean_size": 33.3, "mean_absolute_difference_in_changes_between_members_as_percent_of_their_mean_size": null}, "rev-vdW-DF2 against r²SCAN+rVV10": {"on_each_member's_sign": {"agree": 2, "disagree": 0}, "on_each_pair's_order": {"agree": 0, "disagree": 0, "too_close_to_tell": 1}, "mean_difference": 0.02, "mean_absolute_difference_as_percent_of_the_mean_size": 3.0, "mean_absolute_difference_in_changes_between_members_as_percent_of_their_mean_size": null}, "ωB97M-V against r²SCAN+rVV10": {"on_each_member's_sign": {"agree": 2, "disagree": 0}, "on_each_pair's_order": {"agree": 0, "disagree": 0, "too_close_to_tell": 1}, "mean_difference": -0.08, "mean_absolute_difference_as_percent_of_the_mean_size": 11.9, "mean_absolute_difference_in_changes_between_members_as_percent_of_their_mean_size": null}, "CCSD(T) on a cluster against r²SCAN+rVV10": {"on_each_member's_sign": {"agree": 2, "disagree": 0}, "on_each_pair's_order": {"agree": 0, "disagree": 0, "too_close_to_tell": 1}, "mean_difference": -0.065, "mean_absolute_difference_as_percent_of_the_mean_size": 9.6, "mean_absolute_difference_in_changes_between_members_as_percent_of_their_mean_size": null}, "RPBE against r²SCAN+rVV10": {"on_each_member's_sign": {"agree": 0, "disagree": 2}, "on_each_pair's_order": {"agree": 0, "disagree": 0, "too_close_to_tell": 1}, "mean_difference": 1.13, "mean_absolute_difference_as_percent_of_the_mean_size": 167.4, "mean_absolute_difference_in_changes_between_members_as_percent_of_their_mean_size": null}}}, {"quantity": "the reaction energy, in eV", "methods_and_checks": ["Plane-wave PAW DFT on slabs in the DFT code, with no zero-point terms. A learned potential proposed the structures, r²SCAN+rVV10 converged them, and any other method is a single point on those. This sort of step missed our check against measurements. Against 4 measured apparent activation energies, of silanes with silica's OH and of water with Al–CH₃, with zero-point terms added, r²SCAN+rVV10 was off by 0.27 eV on average (31% of their mean size), and too low in 2. On the same structures the error was 0.26 eV (30%) in HSE06-D3(BJ), 0.28 eV (33%) in rev-vdW-DF2, 0.48 eV (56%) in RPBE. Of 5 differences over 0.3 eV between those cases, r²SCAN+rVV10 had the right sign in 3, and was off by 0.45 eV (55%) on average. One reference was measured in supercritical CO₂, and one is our slope through two measured rates. No barrier of a metal precursor, or on a nitride, was checked. As a rough test of energies, one molecule's ligand exchanges in r²SCAN+rVV10 released this share of a whole cycle's measured heat, which includes the film's condensation: 72% for Al₂O₃. RPBE has no dispersion term, so can put a state that dispersion binds, as it does a large adsorbed molecule, far too high. The methods' agreement is therefore also counted without it. A value “on a cluster” is a hybrid's on the slab, corrected to the named method on a cluster that is cut from it, and so isn't independent of that hybrid's."], "members": [{"member": "H", "note": "In RPBE another of its products lies lower. It lies at whichever site of one amorphous patch its own search chose, so a difference from another member can be that of their sites.", "r²SCAN+rVV10": -1.56, "HSE06-D3(BJ)": -1.68, "rev-vdW-DF2": -1.51, "RPBE": -0.56, "ωB97M-V": -1.61}, {"member": "NSi₂H₆", "note": "It lies at whichever site of one amorphous patch its own search chose, so a difference from another member can be that of their sites.", "r²SCAN+rVV10": -0.57, "HSE06-D3(BJ)": -0.62, "rev-vdW-DF2": -0.57, "RPBE": -0.41, "ωB97M-V": -0.59}], "agreement": {"margin": 0.03, "all methods but RPBE": {"on_each_member's_sign": {"agree": 2, "disagree": 0}, "on_each_pair's_order": {"agree": 1, "disagree": 0}}, "all methods": {"on_each_member's_sign": {"agree": 2, "disagree": 0}, "on_each_pair's_order": {"agree": 1, "disagree": 0}}, "HSE06-D3(BJ) against r²SCAN+rVV10": {"on_each_member's_sign": {"agree": 2, "disagree": 0}, "on_each_pair's_order": {"agree": 1, "disagree": 0}, "mean_difference": -0.085, "mean_absolute_difference_as_percent_of_the_mean_size": 8.0, "mean_absolute_difference_in_changes_between_members_as_percent_of_their_mean_size": 7.1}, "rev-vdW-DF2 against r²SCAN+rVV10": {"on_each_member's_sign": {"agree": 2, "disagree": 0}, "on_each_pair's_order": {"agree": 1, "disagree": 0}, "mean_difference": 0.025, "mean_absolute_difference_as_percent_of_the_mean_size": 2.3, "mean_absolute_difference_in_changes_between_members_as_percent_of_their_mean_size": 5.1}, "ωB97M-V against r²SCAN+rVV10": {"on_each_member's_sign": {"agree": 2, "disagree": 0}, "on_each_pair's_order": {"agree": 1, "disagree": 0}, "mean_difference": -0.035, "mean_absolute_difference_as_percent_of_the_mean_size": 3.3, "mean_absolute_difference_in_changes_between_members_as_percent_of_their_mean_size": 3.0}, "RPBE against r²SCAN+rVV10": {"on_each_member's_sign": {"agree": 2, "disagree": 0}, "on_each_pair's_order": {"agree": 1, "disagree": 0}, "mean_difference": 0.58, "mean_absolute_difference_as_percent_of_the_mean_size": 54.5, "mean_absolute_difference_in_changes_between_members_as_percent_of_their_mean_size": 84.8}}}]}